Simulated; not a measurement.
{"material": "amorphous Sc₀.₉Si₀.₁O₁.₅₅ on 3C-SiC", "family": "amorphous insulators on silicon, germanium and other cubic channels", "design": {"channel": "3C-SiC", "host": "Sc", "guest": "Si", "share": 0.1, "nitrogen": 0}, "what": "one cell of amorphous Sc₀.₉Si₀.₁O₁.₅₅", "formula": "Sc38O65Si4", "method": "Quenched from the melt with the learned potential PET-MAD, which also gave the vibrations, and relaxed with its cell in r²SCAN (our DFT code). The gap with vibrations is from one snapshot, so its difference from the gap at rest is noisy. A gap is at Γ. It passes over one filled level for every 20 anions, and up to as many empty ones that are spread over fewer than ten atoms. Our DFT code is version 0.2.0, and VASP is version 6.6.1, in our patched build r10. PET-MAD gives forces in two ways, as the gradient of its energy and by a quicker direct prediction, which needn't agree with it. This cell was quenched with the gradient, and the glasses in the method's own check against measurements with the direct forces. The optical permittivity is from r²SCAN in VASP.", "check_against_measurements": {"summary": "This method failed its check, against internal photoemission from one group on 12 channels and photoemission from seven groups on silicon. Between channels, a change in the insulator's conduction edge over the channel's valence edge was 0.68 eV off (root mean square), where 0.5 was allowed and predicting no change gives 0.70. A change of insulator was 0.69 eV off for electrons, against 0.64, and 0.87 for holes, against 0.92. Without silica, both were about twice as far off as predicting no change. Against internal photoemission, the conduction edges of insulators other than silica lay 0.5 eV too low on silicon, on average, and 0.5 eV too high on germanium. Barriers for holes were 0.7 eV too high on average, and Al₂O₃'s and HfO₂'s on silicon 0.9 to 2.3 eV too high. Nine of the alloy channels weren't compared, SiGe among them. The channel's gap, which the barrier for electrons subtracts, is unchecked, as are the density, the permittivity and the bonds.", "properties": {}}, "caveats": ["By our own rule, a cell is partly crystallised if its cations' strongest Bragg peak is over half a perfect crystal's. Glassy ones have 0.15 to 0.4 of it, and some lie between.", "The hybrid's gaps of these glasses can miss those of real films by about 2 eV either way. Silica's is 9.9 eV against a measured 8.9 (Afanas'ev and Stesmans, 2000)."], "quench_ps": 13.8, "partly_crystallised": false, "density_g_cm3": 3.488, "optical_permittivity_zz": 3.907, "gap_ev": {"r2scan": 4.387, "hse06": 5.484, "dielectric_dependent_pbe0": 6.292, "dielectric_dependent_pbe0_with_vibrations": 5.95}, "cations": {"Sc": {"anions_around": 5.789, "median_bond_angstrom": 2.106}, "Si": {"anions_around": 4.0, "median_bond_angstrom": 1.634}}, "largest_force_left_ev_angstrom": 0.031, "structure_from_learned_potential": {"lattice_angstrom": [[11.069, 0.0, 0.0], [0.0, 11.069, 0.0], [0.0, 0.0, 11.069]], "sites_fractional": [["Sc", 0.0689, 0.2759, 0.8035], ["Sc", 0.0021, 0.7943, 0.9188], ["Sc", 0.3691, 0.0503, 0.2365], ["Si", 0.2277, 0.6495, 0.4785], ["O", 0.3819, 0.7364, 0.7486], ["Sc", 0.0448, 0.5467, 0.7834], ["Si", 0.731, 0.3418, 0.1938], ["Sc", 0.8475, 0.524, 0.4054], ["O", 0.4138, 0.8832, 0.2792], ["O", 0.2285, 0.2525, 0.5276], ["O", 0.2796, 0.8944, 0.8755], ["Sc", 0.4282, 0.9168, 0.4765], ["O", 0.226, 0.7723, 0.1093], ["Sc", 0.2928, 0.7279, 0.9471], ["O", 0.0605, 0.9726, 0.951], ["O", 0.2278, 0.4321, 0.2379], ["O", 0.9188, 0.1647, 0.8769], ["O", 0.7993, 0.4667, 0.2343], ["O", 0.2993, 0.5282, 0.5156], ["Sc", 0.9628, 0.0218, 0.3671], ["O", 0.0163, 0.9632, 0.5476], ["Sc", 0.3273, 0.7352, 0.2551], ["O", 0.7766, 0.8343, 0.5831], ["O", 0.3884, 0.571, 0.9362], ["O", 0.9406, 0.6206, 0.9307], ["Sc", 0.9497, 0.7791, 0.587], ["Sc", 0.7288, 0.7888, 0.4043], ["Sc", 0.971, 0.0306, 0.744], ["O", 0.3017, 0.9407, 0.6244], ["Sc", 0.9945, 0.3143, 0.5204], ["Sc", 0.7023, 0.8672, 0.7576], ["O", 0.9451, 0.2167, 0.6635], ["O", 0.1336, 0.2179, 0.9731], ["O", 0.0248, 0.8514, 0.7446], ["O", 0.5627, 0.7891, 0.4601], ["O", 0.2616, 0.3934, 0.8183], ["Sc", 0.2216, 0.0653, 0.9098], ["O", 0.7748, 0.9803, 0.3821], ["O", 0.8088, 0.391, 0.5117], ["Sc", 0.0248, 0.7302, 0.2645], ["Sc", 0.7899, 0.2308, 0.7592], ["O", 0.724, 0.5519, 0.014], ["O", 0.909, 0.6248, 0.691], ["O", 0.353, 0.3577, 0.0464], ["Sc", 0.5016, 0.6196, 0.451], ["Sc", 0.0969, 0.9508, 0.1304], ["O", 0.0878, 0.4105, 0.6608], ["Sc", 0.659, 0.0713, 0.2628], ["O", 0.8193, 0.8213, 0.8927], ["O", 0.1533, 0.6826, 0.8504], ["Sc", 0.1716, 0.0753, 0.545], ["O", 0.5754, 0.9127, 0.8908], ["O", 0.1454, 0.1078, 0.743], ["O", 0.4939, 0.3956, 0.8507], ["O", 0.3074, 0.0536, 0.4185], ["Sc", 0.2154, 0.2633, 0.1304], ["Sc", 0.6195, 0.3764, 0.5373], ["O", 0.3422, 0.7407, 0.4558], ["O", 0.2437, 0.067, 0.1094], ["O", 0.7321, 0.2322, 0.2848], ["O", 0.0347, 0.1672, 0.4295], ["Si", 0.0835, 0.449, 0.2487], ["Si", 0.3631, 0.4263, 0.9186], ["Sc", 0.4947, 0.601, 0.7617], ["O", 0.9969, 0.4092, 0.8996], ["Sc", 0.4204, 0.4067, 0.2351], ["Sc", 0.6488, 0.5924, 0.1955], ["O", 0.6776, 0.5969, 0.3856], ["O", 0.3504, 0.2373, 0.2653], ["O", 0.7851, 0.0342, 0.7169], ["O", 0.4383, 0.2993, 0.6133], ["O", 0.9813, 0.0783, 0.1838], ["Sc", 0.6866, 0.0412, 0.5531], ["O", 0.0239, 0.5641, 0.1756], ["Sc", 0.2062, 0.8112, 0.7094], ["Sc", 0.4324, 0.9296, 0.7734], ["O", 0.5546, 0.9592, 0.6416], ["Sc", 0.5874, 0.0636, 0.9853], ["O", 0.733, 0.0193, 0.0921], ["Sc", 0.9159, 0.4853, 0.0459], ["O", 0.8012, 0.3132, 0.0648], ["O", 0.1733, 0.6515, 0.3427], ["O", 0.547, 0.5307, 0.6031], ["O", 0.5181, 0.0909, 0.1461], ["Sc", 0.5071, 0.2243, 0.7589], ["O", 0.6441, 0.2075, 0.8873], ["O", 0.0366, 0.3369, 0.159], ["Sc", 0.9551, 0.1921, 0.0498], ["O", 0.5962, 0.3918, 0.1501], ["O", 0.4614, 0.5985, 0.252], ["O", 0.0207, 0.4449, 0.3819], ["O", 0.9073, 0.7065, 0.4066], ["Sc", 0.6551, 0.3859, 0.9524], ["O", 0.1343, 0.6973, 0.5801], ["O", 0.6539, 0.2153, 0.63], ["Sc", 0.3964, 0.2183, 0.4449], ["O", 0.5048, 0.3772, 0.3946], ["O", 0.9571, 0.8138, 0.1088], ["Sc", 0.2718, 0.3893, 0.6266], ["O", 0.7478, 0.4178, 0.8046], ["O", 0.64, 0.6908, 0.7811], ["O", 0.4116, 0.1022, 0.8508], ["Sc", 0.783, 0.8519, 0.0702], ["O", 0.0821, 0.8947, 0.3058], ["O", 0.5446, 0.0794, 0.4186], ["Sc", 0.7864, 0.6022, 0.829], ["O", 0.706, 0.7609, 0.2056]]}, "structure_after_r2scan": {"lattice_angstrom": [[11.154, -0.025, 0.115], [-0.025, 11.237, -0.095], [0.115, -0.095, 10.868]], "sites_fractional": [["Sc", 0.0592, 0.2714, 0.801], ["Sc", 0.0005, 0.7929, 0.9146], ["Sc", 0.3654, 0.0499, 0.2321], ["Si", 0.2321, 0.6465, 0.475], ["O", 0.3847, 0.7386, 0.7527], ["Sc", 0.051, 0.5436, 0.784], ["Si", 0.7309, 0.3421, 0.1961], ["Sc", 0.8475, 0.5266, 0.4101], ["O", 0.4128, 0.8848, 0.2754], ["O", 0.2365, 0.2476, 0.5308], ["O", 0.2766, 0.8959, 0.876], ["Sc", 0.4284, 0.9167, 0.4734], ["O", 0.2241, 0.7744, 0.1141], ["Sc", 0.291, 0.732, 0.9467], ["O", 0.0581, 0.9715, 0.9484], ["O", 0.2258, 0.4286, 0.2405], ["O", 0.9157, 0.1645, 0.8784], ["O", 0.7995, 0.4659, 0.2363], ["O", 0.3008, 0.5262, 0.5088], ["Sc", 0.9593, 0.0234, 0.3719], ["O", 0.0107, 0.9678, 0.549], ["Sc", 0.3341, 0.734, 0.2525], ["O", 0.7817, 0.8205, 0.5871], ["O", 0.3922, 0.5801, 0.9472], ["O", 0.9366, 0.6201, 0.9259], ["Sc", 0.9537, 0.7718, 0.5843], ["Sc", 0.7324, 0.7882, 0.4054], ["Sc", 0.9667, 0.0249, 0.7398], ["O", 0.3024, 0.9386, 0.6226], ["Sc", 0.9876, 0.3155, 0.5192], ["Sc", 0.7009, 0.8628, 0.7576], ["O", 0.9377, 0.2168, 0.6614], ["O", 0.1321, 0.2189, 0.9699], ["O", 0.0288, 0.8499, 0.7397], ["O", 0.5641, 0.7917, 0.4534], ["O", 0.2664, 0.4181, 0.8167], ["Sc", 0.2163, 0.066, 0.9045], ["O", 0.7713, 0.9815, 0.387], ["O", 0.8043, 0.3924, 0.5119], ["Sc", 0.0339, 0.7298, 0.2592], ["Sc", 0.7852, 0.2247, 0.7615], ["O", 0.7252, 0.548, 0.0134], ["O", 0.9163, 0.6162, 0.6835], ["O", 0.352, 0.3623, 0.0452], ["Sc", 0.5043, 0.6237, 0.4523], ["Sc", 0.0942, 0.9526, 0.1298], ["O", 0.0885, 0.4028, 0.6597], ["Sc", 0.6583, 0.0732, 0.2664], ["O", 0.822, 0.8307, 0.8917], ["O", 0.1525, 0.6848, 0.8508], ["Sc", 0.1706, 0.0778, 0.542], ["O", 0.5711, 0.9158, 0.8901], ["O", 0.1373, 0.1068, 0.7383], ["O", 0.4961, 0.4037, 0.8534], ["O", 0.3093, 0.053, 0.4163], ["Sc", 0.2161, 0.2645, 0.1296], ["Sc", 0.6159, 0.3777, 0.5414], ["O", 0.3455, 0.7387, 0.4557], ["O", 0.2397, 0.069, 0.1066], ["O", 0.7308, 0.2333, 0.2862], ["O", 0.0379, 0.1688, 0.4298], ["Si", 0.0826, 0.4475, 0.2487], ["Si", 0.3656, 0.4383, 0.9218], ["Sc", 0.4966, 0.6055, 0.7679], ["O", 0.999, 0.4103, 0.9007], ["Sc", 0.4203, 0.4052, 0.2383], ["Sc", 0.6517, 0.591, 0.1963], ["O", 0.6799, 0.599, 0.3886], ["O", 0.3511, 0.2366, 0.2632], ["O", 0.7803, 0.0327, 0.7162], ["O", 0.4399, 0.3044, 0.6159], ["O", 0.9761, 0.0761, 0.1849], ["Sc", 0.6793, 0.0459, 0.5555], ["O", 0.0263, 0.5599, 0.1737], ["Sc", 0.2095, 0.8102, 0.7075], ["Sc", 0.4306, 0.9325, 0.7736], ["O", 0.5547, 0.9518, 0.6383], ["Sc", 0.5962, 0.062, 0.9883], ["O", 0.7336, 0.0169, 0.0962], ["Sc", 0.9131, 0.4865, 0.0453], ["O", 0.8019, 0.3133, 0.0638], ["O", 0.1793, 0.6528, 0.3379], ["O", 0.5444, 0.5335, 0.6054], ["O", 0.5197, 0.0904, 0.1486], ["Sc", 0.5021, 0.2292, 0.7639], ["O", 0.6373, 0.2096, 0.8916], ["O", 0.0368, 0.3332, 0.1625], ["Sc", 0.9547, 0.1928, 0.0542], ["O", 0.5978, 0.3902, 0.1523], ["O", 0.4653, 0.5962, 0.2543], ["O", 0.0185, 0.4479, 0.3847], ["O", 0.912, 0.7056, 0.4017], ["Sc", 0.654, 0.3859, 0.955], ["O", 0.1383, 0.693, 0.5798], ["O", 0.6492, 0.2151, 0.6326], ["Sc", 0.4001, 0.2159, 0.4452], ["O", 0.5067, 0.3733, 0.3947], ["O", 0.9606, 0.8118, 0.1069], ["Sc", 0.2731, 0.3913, 0.6244], ["O", 0.7493, 0.4113, 0.802], ["O", 0.6456, 0.6878, 0.7871], ["O", 0.4019, 0.1046, 0.8418], ["Sc", 0.7884, 0.8524, 0.0736], ["O", 0.0766, 0.8968, 0.3073], ["O", 0.5427, 0.0806, 0.422], ["Sc", 0.7883, 0.5908, 0.8198], ["O", 0.7103, 0.7571, 0.2052]]}, "run_times": ["r²SCAN and HSE06 on the channel's crystal in our DFT code (8 atoms): 9 s on 16 vCPUs (AMD EPYC).", "melt and quench of the insulator on the channel with PET-MAD, 10 runs (234 atoms): 559 to 1,504 s each on 16 vCPUs (AMD EPYC, Intel Xeon).", "r²SCAN relaxation of the stack in our DFT code, 10 runs (234 atoms): 95 to 248 s each on 16 vCPUs (AMD EPYC, Intel Xeon).", "melt, quench and vibrations of the glass with PET-MAD, on its energy's gradient, 6 runs (107 atoms): 3,267 to 3,553 s each on 4 vCPUs (AMD EPYC).", "r²SCAN relaxation of the glass in our DFT code, 6 runs (107 atoms): 120 to 359 s each on 16 vCPUs (AMD EPYC, Intel Xeon).", "levels of the glass in our DFT code, once with HSE06 and twice with dielectric-dependent PBE0, 6 runs (107 atoms): 250 to 1,252 s each on 16 vCPUs (AMD EPYC, Intel Xeon)."]}